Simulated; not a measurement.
{"formula": "AgRh2Te4", "space_group": "Fd-3m", "property": "orbital make-up of the electronic states", "method": {"name": "r²SCAN+rVV10, with Löwdin's projections of the states", "program": "our DFT code", "known_error": "In our tests on 61 crystals, our DFT code and VASP agreed within 0.05 eV on a centre and 1 point on a share nine times in ten, but another choice of orbitals often changes a share by 10 to 60% of itself, and typically moves a centre by 0.1 eV, or by 0.3 for an early metal's d and 0.7 for a metal's p."}, "notes": ["Our DFT code projects the states on free atoms' orbitals, made orthogonal by Löwdin's method, and our own script averages over energy, so counts and shares are approximate.", "A shell's centre is the mean energy of the middle 80% of its filled states, over all its element's atoms, and its marks are the means around their 10% and 90% points. Its count includes its share of the bonds, so a formally empty shell has one too.", "Energies are from the Fermi level, and states are counted down to −12 eV, or −17 for Te 5s and Te 5p. A shell may have gaps between its marks, so its centre is a mean and needn't be a level. Weight in a distant band can pull a mark far out, and the centre too.", "Densities of states are of both spins, and are converged to about 5%, except beside narrow peaks and in dips. Those at the Fermi level are averaged over about 0.1 eV, so beside a steep edge they take in its tail.", "The rest of the states lies in shells that aren't named, such as most elements' outer s, or in no orbital, as between the atoms. Most metals' empty p shells aren't projected on, so their neighbours' counts and shares take in part of that weight.", "These states are calculated without spin–orbit coupling, which would split Te 5p."], "structure": {"origin_choice": 2, "cell": {"a": 11.225}, "sites": [["Ag", "8a", 0.125, 0.125, 0.125], ["Rh", "16d", 0.5, 0.5, 0.5], ["Te", "32e", 0.2648, 0.2648, 0.2648]], "relaxed_in": "r²SCAN+rVV10", "starting_structure": "a calculated one from the Alexandria database"}, "values": {"filled_shells": {"Ag 4d": {"electrons_per_atom": 9.8, "centre_eV": -4.73, "lower_mark_eV": -5.6, "upper_mark_eV": -3.2}, "Rh 4d": {"electrons_per_atom": 8.3, "centre_eV": -2.71, "lower_mark_eV": -4.9, "upper_mark_eV": -1.1}, "Te 5s": {"electrons_per_atom": 1.8, "centre_eV": -11.69, "lower_mark_eV": -12.8, "upper_mark_eV": -8.2}, "Te 5p": {"electrons_per_atom": 4.2, "centre_eV": -3.39, "lower_mark_eV": -5.7, "upper_mark_eV": -0.8}}, "states_at_the_fermi_level_per_eV_per_atom": 0.41, "mean_states_per_eV_per_atom_in_ranges_from_the_fermi_level": {"−1.5 to 0 eV": 0.72, "−0.3 to 0 eV": 0.49, "0 to 0.3 eV": 0.33, "0 to 1.5 eV": 0.33}, "shares_at_the_fermi_level_percent": {"Te 5p": 71, "Rh 4d": 21, "Ag 4d": 4, "Te 5s": 1, "the rest": 4}, "states_at_the_fermi_level_per_eV_per_atom_of_its_element": {"Ag 4d": 0.11, "Rh 4d": 0.3, "Te 5s": 0.004, "Te 5p": 0.51}}, "ground_state": {"method": "r²SCAN+rVV10", "program": "our DFT code", "energy_above_hull_meV_per_atom": 35, "magnetic_order": "none"}, "notes_on_the_results": {"notes": ["Within 1.5 eV of the Fermi level the density of states, per eV and atom and averaged over about 0.1 eV, is highest (1.46) at −1.45 eV. It stays above half of that from −1.98 to −0.98 eV, which reaches beyond those 1.5 eV. Within 1.5 eV of the Fermi level it is lowest (0.035) at +0.60 eV."]}, "run_times": {"this_property": ["Our DFT code, r²SCAN+rVV10 single point with density of states (14 atoms, 6×6×6 k-mesh, 10×10×10 k-mesh for the density of states): 39 s on 16 vCPUs (Intel Xeon)."]}}